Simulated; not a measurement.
{"formula": "Zr2SbSe6", "space_group": "C2/m", "property": "Mössbauer parameters", "of": {"nucleus": "121Sb"}, "method": {"name": "r²SCAN+rVV10", "program": "dft", "known_error": "In our tests its isomer shifts missed 16 measured ones by 0.5 mm/s on average, and its quadrupole couplings missed 83 measured ones of various elements, three of them Sb's, by 10% in the median."}, "notes": ["The parameters are for atoms at rest. Velocities are for the γ ray of 37.13 keV. The coupling is eQVzz, for the ground level's tabulated quadrupole moment Q of −543 mb (Stone, IAEA, INDC(NDS)-0833, 2021).", "The isomer shift is against InSb, from the density at the nucleus by a straight line that is fitted to the measured shifts of 16 sites. In our tests that line put InSb itself at +0.47 mm/s, and not at zero. How well it ranks similar crystals hasn't been tested.", "Spin–orbit coupling is left out, which can move the gradients at and beside Sb. In our tests it moved some heavy elements' by next to nothing, and Bi's in Bi₂Se₃ by over half."], "structure": {"cell": {"a": 17.107, "b": 3.771, "c": 7.628, "beta": 103.11}, "sites": [["Zr", "4i", 0.3294, 0, 0.6618], ["Sb", "2a", 0, 0, 0], ["Se", "4i", 0.166, 0, 0.0857], ["Se", "4i", 0.1691, 0, 0.5911], ["Se", "4i", 0.494, 0, 0.7347]], "relaxed_in": "r²SCAN+rVV10", "starting_structure": "a calculated one from the Alexandria database"}, "values": {"sites": {"Sb": {"isomer_shift_mm_per_s": -3.24, "quadrupole_coupling_mm_per_s": -2.35, "Vzz_1e21_V_per_m2": 5.35, "asymmetry": 0.12, "Vzz_axis": "at 66° to its shortest bond (to Se)"}}}, "ground_state": {"method": "r²SCAN+rVV10", "program": "dft", "energy_above_hull_meV_per_atom": 56, "magnetic_order": "none"}, "notes_on_the_results": {"notes": ["By Löwdin's projections, Sb's valence shell holds 1.71 s and 2.50 p electrons, of which the p orbital along the axis of Vzz holds 0.81 electrons, and the two across it 0.84 each on average. These counts move charge from anions to cations, so they compare only between sites with like neighbours, and to about 0.03 electron. In our tests an imbalance of under 0.2 electron followed the gradient poorly. In a few test crystals an s electron was worth about −19 mm/s of shift, and a p electron +1."]}, "run_times": {"this_property": ["r²SCAN+rVV10 single point with electric field gradients, 2 runs (9 atoms): 27 s (972 k-points) and 47 s (1,728 k-points) on 16 vCPUs (AMD EPYC).", "r²SCAN+rVV10 single point (9 atoms, 392 k-points): 23 s on 16 vCPUs (AMD EPYC).", "Together these used 26 vCPU-minutes."]}}